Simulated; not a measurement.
{"formula": "Ra2AmReO6", "space_group": "Fm-3m", "property": "magnetic ground state among collinear orders", "method": {"name": "r²SCAN", "program": "dft", "known_error": "On compounds of Ce, Yb and the actinides in our tests, it told rightly whether a magnet has a net moment or is an antiferromagnet in 29 of 41, and gave moments to 30 of 43 that have no magnetic order."}, "notes": ["The moments are spins alone, and a site's is that within a sphere whose radius is about 0.4 of its atom's shortest bond. That holds only a third to three quarters of a 4d or 5d ion's spin.", "The values with spin–orbit coupling rest on a further run, with no atom moved and the spins started along c. All the others leave it out.", "Nearly all the compounds of Am and Ra from which the hull is built are copies of like elements' compounds, so a missing competing phase is likelier than usual.", "A partly filled 5f shell has several states in r²SCAN, and a calculation can end in one that is up to 0.1 eV per atom above the lowest, with another gap and another ranking of the magnetic orders. In our tests against measurement, r²SCAN bound trivalent americium too weakly, by about 0.8 eV for each Am atom, and tetravalent by 0.4. So it can make americium divalent where it really isn't.", "The moments on americium are the spins alone, without the orbital moment. In trivalent americium, the usual kind, the orbital moment cancels the spin, so americium may really have no moment.", "The fillings of the 5f orbitals in these states weren't compared, so some of the difference between them may not be a coupling of the spins.", "r²SCAN puts the filled 5f levels of americium too high and the empty ones too low, which can close a gap.", "Without a U, r²SCAN can turn an insulating oxide or halide with moments into a metal.", "The magnetic orders were compared without spin–orbit coupling, which is strong on Re, and can change which is lowest.", "r²SCAN can give a metal moments that are too large, or that the real one lacks, and can choose the wrong order."], "caution": "Some of these results are doubtful; see the notes after them.", "structure": {"cell": {"a": 8.573}, "sites": [["Ra", "8c", 0.25, 0.25, 0.25], ["Am", "4a", 0, 0, 0], ["Re", "4b", 0.5, 0.5, 0.5], ["O", "24e", 0.2695, 0, 0]], "relaxed_in": "r²SCAN", "starting_structure": "a guess, made by putting other elements into another crystal's structure, with its cell estimated from like compounds, by learned potentials and a fit to DFT's volumes"}, "values": {"magnetic_order": "antiferromagnetic", "kind_of_order_is_decided_in_this_method": true, "net_moment_μB_per_formula_unit": 0.0, "site_moments_μB": {"Am": [5.28, -5.28], "Re": [0.89, -0.89], "O": [0.08, -0.08, 0.0]}, "with_spin_orbit": {"sizes_of_spin_moments_μB": {"Am": 5.05, "Re": 0.88}}, "without_it_on_the_same_k_points": {"sizes_of_spin_moments_μB": {"Am": 5.28, "Re": 0.89}}, "list_of_orders": [{"order": "the ground state's order (spins opposed in 1/3 of the Am–Re pairs at 4.30 Å)", "energy_meV_per_magnetic_atom": -57}, {"order": "spins opposed in 1/4 of the Am–Re pairs at 4.30 Å", "energy_meV_per_magnetic_atom": -17.7}, {"order": "spins opposed in 2/3 of the Am–Re pairs at 4.30 Å", "energy_meV_per_magnetic_atom": -16.3}, {"order": "parallel spins", "energy_meV_per_magnetic_atom": 0}]}, "ground_state": {"method": "r²SCAN", "program": "dft", "energy_above_hull_meV_per_atom": 0}, "notes_on_the_results": {"notes": ["By their coarse meshes of k-points, the list's energies can be several meV off.", "Spins are opposed in 1/3 of the Am–Re pairs at 4.29 Å and in 2/3 of the Am–Am pairs at 6.06 Å. The spins form alternating (100) layers, 4.3 Å apart. The pairs that O bridges at over 140° are Am–O–Re at 4.29 Å (180°), 1/3 opposed.", "This is the lowest state found from 14 collinear starts. The list's distances and energies, per Am or Re atom, are from rougher runs with fewer k-points, on the structure to which parallel spins first relaxed. With the two compared states relaxed and with the full k-points, this state lies 59 meV per Am or Re atom below parallel spins. The list leaves out further states, from +8.6 up.", "Parallel spins gain 17.4 meV per Am or Re atom on leaving the crystal's symmetry, under which the electrons share a degenerate level's orbitals equally. That comes from filling some of those orbitals rather than others, together with the distortion, and mostly from the filling if the atoms hardly move. The comparison of the orders allows for it.", "In its magnetic order, a distortion shifts atoms by up to 0.03 Å, which is averaged out in the structure that is given. Before that averaging, Am has 6 O (2 at 2.27 and 4 at 2.33 Å); Re has 6 O (4 at 1.96 and 2 at 2.01 Å).", "Spin–orbit coupling takes the ground state's density of states at the Fermi level from 0.23 to 0.29 per eV per atom."]}}